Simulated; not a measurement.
{"formula": "LaPoF", "space_group": "P6_3/mmc", "property": "relaxed structure and formation energy", "method": {"name": "r²SCAN", "program": "our DFT code", "known_error": "On oxides and halides in our tests, it missed measured formation enthalpies by 0.07 eV per atom and volumes by 1% on average."}, "notes": ["A learned potential took the relaxation's first steps, and DFT finished it. No distortion of lower symmetry was looked for, except any that an order of spins or orbitals brings, so the crystal may be unstable against one.", "The values with spin–orbit coupling rest on a further run, with no atom moved. All the others leave it out. In our tests on six compounds, our DFT code and VASP differed by 0.01 eV per atom on average in the coupling's effect on the formation energy.", "The hull is built from a list of measured and predicted phases of these elements, in the same method. Most of those were relaxed by a learned potential and then loosely by DFT, which in a few left the potential's cell as it was.", "Without spin–orbit coupling, which lowers free atoms of Tl, Pb, Bi and Po, the cohesive energy is too high.", "The density takes Po's mass number as 209.", "Nearly all the compounds of Po from which the hull is built are copies of like elements' compounds, so a missing competing phase is likelier than usual.", "Polonium has no stable isotope, so this crystal is radioactive.", "Its two gaps alone don't show whether spin–orbit coupling has inverted the bands.", "Without spin–orbit coupling, the gap in r²SCAN of a compound of Pb, Bi or Po can be far wider than the real one, as it is in PbTe and Bi₂Te₃.", "With spin–orbit coupling a gap in r²SCAN is usually too narrow, unless the bands are inverted, so it needn't be nearer the real one than the gap without."], "structure": {"cell": {"a": 4.346, "c": 9.351}, "sites": [["La", "2c", "1/3", "2/3", 0.25], ["Po", "2a", 0, 0, 0], ["F", "2d", "1/3", "2/3", 0.75]], "relaxed_in": "r²SCAN", "before_relaxation": {"source": "a calculated one, made by putting other elements into a structure from the Materials Project or the Crystallography Open Database, with its cell estimated from like compounds, by learned potentials and a fit to DFT's volumes", "space_group": "P6_3/mmc", "cell": {"a": 4.346, "c": 9.104}, "sites": [["La", "2c", "1/3", "2/3", 0.25], ["Po", "2a", 0, 0, 0], ["F", "2d", "1/3", "2/3", 0.75]]}}, "values": {"formation_energy_eV_per_atom": -2.864, "energy_above_hull_meV_per_atom": 12, "cohesive_energy_eV_per_atom": 5.19, "band_gap_eV": 0.98, "gap_is_direct": true, "least_direct_gap_eV": 0.98, "density_g_per_cm3": 7.97, "volume_Å3_per_atom": 25.49, "magnetic_order": "none", "formation_energy_with_spin_orbit_eV_per_atom": -2.796, "band_gap_with_spin_orbit_eV": 0.3, "least_direct_gap_with_spin_orbit_eV": 0.3, "dimensions_of_bonding": 3, "is_polar": false, "nearest_neighbours_Å": {"La–F": 2.51, "La–Po": 3.43}, "neighbours": {"La": "3 F at 2.51 Å and 6 Po at 3.43 Å [LaF₃ trigonal plane]", "Po": "6 La at 3.43 Å", "F": "3 La at 2.51 Å [FLa₃ trigonal plane]"}, "lowest_mixture_of_other_formulas": [{"formula": "La2Po3", "space_group": "Pnma", "share_of_atoms": 0.556, "formation_energy_eV_per_atom": -1.57, "structure_is_by_analogy": true}, {"formula": "LaF3", "space_group": "P-3c1", "share_of_atoms": 0.444, "formation_energy_eV_per_atom": -4.508, "structure_is_from": "the Materials Project"}], "energy_above_that_mixture_meV_per_atom": 12}, "notes_on_the_results": {"notes": ["Through its 3 F, La shares corners with 6 La (La–F–La 120°). That count leaves out Po.", "The formation energy is relative to double hcp La, simple cubic Po and F₂ molecules.", "Another structure of this formula, one built by analogy with a form of LaSF, in space group P4/nmm, lies 38 meV per atom above the crystal.", "The relaxed crystal is itself among the listed phases, one built by analogy with a form of LaSeF.", "No moments survive from a start with parallel spins.", "The band gap is direct, at Γ."]}, "run_times": {"relaxation_and_ground_state": ["The learned potential PET-MAD, first guess at the structure, which DFT may not use (6 atoms): 10 s on 4 vCPUs (Intel Xeon).", "Our DFT code, r²SCAN single point, 4 runs (6 atoms): from 9 s (108 k-points) to 23 s (400 k-points) on 4 vCPUs (Intel Xeon), summing to 63 s.", "Our DFT code, r²SCAN relaxation, 2 runs (6 atoms): 16 s (147 k-points, 2 steps) and 60 s (81 k-points, 11 steps) on 4 vCPUs (Intel Xeon).", "Our DFT code, r²SCAN single point with band energies, 2 runs (6 atoms, 196 k-points): 11 s (bands at 3 k-points) and 22 s (bands at 76 k-points) on 4 vCPUs (Intel Xeon).", "Our DFT code, r²SCAN+SOC single point with band energies (6 atoms, 108 k-points, bands at 7 k-points): 52 s on 4 vCPUs (Intel Xeon).", "Our DFT code, r²SCAN+SOC single point with band energies (6 atoms, 108 k-points, with a search for the band edges over many further k-points): 32 s on 16 vCPUs (Intel Xeon).", "Together these used 24 vCPU-minutes."]}}